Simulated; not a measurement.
{"formula": "Ru2FeSi", "space_group": "Fm-3m", "property": "magnetic moments under pressure", "method": {"name": "r²SCAN, from cells of slightly less and more volume with the shape and atoms relaxed, at 0 K", "program": "dft", "known_error": "In our tests of r²SCAN on three strongly magnetic metals, the net moment's fall with pressure was within 12% of the measured one in two of them, but three times too small in YFe₂, and in 29 crystals whose d ln m/d ln V was 1 or more, another meta-GGA found no magnetic order in half, and typically differed by a factor of two in the rest."}, "notes": ["The remaining notes are on the crystal's structure and ground state.", "r²SCAN can give a metal moments that are too large, or that the real one lacks, and can choose the wrong order."], "structure": {"cell": {"a": 5.872}, "sites": [["Ru", "8c", 0.25, 0.25, 0.25], ["Fe", "4a", 0, 0, 0], ["Si", "4b", 0.5, 0.5, 0.5]], "relaxed_in": "r²SCAN", "starting_structure": "a calculated one from the Materials Project"}, "values": {"log_moment_slope_with_log_volume": 0.31, "hydrostatic_bulk_modulus_GPa": 269}, "ground_state": {"method": "r²SCAN", "program": "dft", "energy_above_hull_meV_per_atom": 0, "magnetic_order": "ferromagnetic"}, "notes_on_the_results": {"notes": ["With 2% less and more volume (steps of 0.02 in ln V), and the shape and atoms relaxed, in the same magnetic order, the pressure changes by +5.62 and −5.12 GPa, which is a bulk modulus of 269 GPa.", "The integral of the spin density's size, which is 1.08 μB per atom, changes by −0.60% when squeezed and by +0.64% when stretched, so d ln m/d ln V is 0.31. The net moment changes by −0.012 and +0.014 μB per formula unit."]}, "run_times": {"this_property": ["r²SCAN relaxation in a fixed cell, 3 runs (4 atoms, 16×16×16 k-mesh, spin-polarised, 1 step): 7 to 20 s each on 16 vCPUs, summing to 37 s."]}}